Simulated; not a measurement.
{"formula": "LiCa2NpO6", "space_group": "R3", "property": "refractive index and optical absorption", "method": {"name": "r²SCAN by independent particles, moved to HSE06's gap, without excitons, local fields, phonons or spin–orbit coupling", "program": "dft", "known_error": "In our tests on 54 crystals with direct gaps over 1.2 eV, it missed the refractive index measured below the gap by 3% on average, while Abbe numbers were about a quarter too high, and absorption near the edge was often only half the measured."}, "notes": ["The onsets share the error of HSE06's gap. In our three tests on gaps that end in an empty f level, HSE06 without spin–orbit coupling lay 0 to 1.1 eV above the measured optical gap.", "Coordinates of k are in the reciprocal axes of the conventional cell.", "The remaining notes are on the crystal's structure and ground state.", "Where empty 5f levels set the gap, that in r²SCAN can be far narrower than a hybrid functional's, and we haven't tested it against measurement.", "With spin–orbit coupling a gap in r²SCAN is usually too narrow, so it needn't be nearer the real one than the gap without."], "caution": "Some of these results are doubtful; see the notes after them.", "values": {"refractive_index_at_long_wavelengths": 2.02, "electronic_permittivity": 4.07, "refractive_index_at_589_nm": 2.08, "refractive_index_at_589_nm_by_polarisation": {"across c": 2.09, "along c": 2.05}, "birefringence_at_long_wavelengths": 0.038, "birefringence_at_589_nm": 0.041, "abbe_number": 21, "onset_of_direct_absorption_at_1_per_μm_eV": 3.19, "onset_above_band_gap_eV": 0.06, "onset_of_direct_absorption_at_10_per_μm_eV": 4.29, "direct_absorption_at_589_nm_per_μm": 0, "efficiency_of_an_ideal_solar_cell_0.5_μm_thick_by_direct_absorption_percent": 1.9}, "structure": {"cell": {"a": 5.679, "c": 14.103}, "sites": [["Li", "3a", 0, 0, 0], ["Ca", "3a", 0, 0, 0.2245], ["Ca", "3a", 0, 0, 0.7351], ["Np", "3a", 0, 0, 0.5102], ["O", "9b", 0.0304, 0.6194, 0.2628], ["O", "9b", 0.0688, 0.337, 0.1029]], "relaxed_in": "r²SCAN", "starting_structure": "a calculated one from the Alexandria database"}, "ground_state": {"method": "r²SCAN", "program": "dft", "energy_above_hull_meV_per_atom": 81, "magnetic_order": "none"}, "notes_on_the_results": {"notes": ["Every transition is moved up by 1.76 eV, which makes the least direct gap 3.13 eV, as in HSE06. That is also its band gap.", "The transition across r²SCAN's least direct gap, at the zone-boundary point k = (0.5, 0, 0.5), is forbidden or nearly so: its Kane energy 2|p|²/m is under 0.01 eV. No transition at that point up to 3.0 eV higher has a mean Kane energy of 1 eV.", "The polarisations' onsets lie close together: their spread, from where one reaches 1 per μm to where all do, is 0.02 eV.", "Up to 10 eV, the mean ε₂, smoothed by 0.1 eV, has peaks of 5.6 at 5.0 eV, 3.8 at 6.7 eV, 8.2 at 7.5 eV and 4.4 at 8.9 eV.", "Sunlight (AM1.5G) offers 1.2 mA/cm² above the band gap of 3.13 eV, of which a film 500 nm thick on a mirror, with no reflection at its front, absorbs 0.7. With only the radiative loss of a perfect absorber with that gap, a film's efficiency would be 1.9%. That is as uncertain as the absorption near the edge.", "The shift exceeds the gap that it corrects, so the strength of the absorption near the edge is uncertain. With an empty 5f shell, the real absorption can begin far under HSE06's gap. UO₃'s begins about 1 eV under it (Wei et al., Chem. Sci. 16, 6744, 2025), and uranyl salts absorb from 2.5 eV (Skrodzki et al., Sci. Rep. 8, 11629, 2018), though our HSE06 gives UO₂F₂ a gap of 5.0 eV. If p, d or f levels of Np form a band edge, spin–orbit coupling mixes them, which can brighten a weak or forbidden transition, though not one that parity forbids. r²SCAN misplaces the f levels of Np, so the transitions from or to them are unreliable.", "Spin–orbit coupling, which is left out, narrows the least direct gap by 0.29 eV, and may move the onsets by as much. A solar cell's efficiency could be far from this one."]}, "run_times": {"this_property": ["HSE06 single point with band energies (10 atoms, 5×5×5 k-mesh, bands at 4 k-points): 73 s on 16 vCPUs (Intel Xeon).", "r²SCAN single point with independent-particle optics, 2 runs (10 atoms, 5×5×5 k-mesh): 21 s (1 k-point for the optics, 36 empty bands) and 6.6 min (52 empty bands, k·p interpolation between the k-points) on 4 vCPUs (Intel Xeon).", "Together these used 47 vCPU-minutes."]}}